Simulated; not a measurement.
{"formula": "CoAs3", "space_group": "Im-3", "property": "relaxed structure and ground state", "method": {"name": "PBEsol", "program": "dft", "in_general": "The crystal is relaxed with density functional theory in a plane-wave PAW code, using PBEsol, a GGA functional, with spin. DFT starts from a learned potential's guess (PET-MAD or PET-OMat) where that lies near the starting structure, and from the starting structure too where the guess goes far. A few collinear magnetic orders are tried wherever a moment survives, and the relaxation keeps the starting symmetry unless such an order lowers it. All this is at 0 K, for perfectly ordered crystals, without zero-point energy, spin–orbit coupling, a Hubbard U or long-range dispersion forces."}, "values": {"volume_Å3_per_atom": 16.92, "density_g_per_cm3": 6.96, "formation_energy_eV_per_atom": -0.354, "band_gap_eV": 0.0, "magnetic_order": "none"}, "structure": {"cell": {"a": 8.15}, "sites": [["Co", "8c", 0.25, 0.25, 0.25], ["As", "24g", 0, 0.1523, 0.3409]], "relaxed_in": "PBEsol", "starting_structure": "a measured one from the Crystallography Open Database", "before_relaxation": {"space_group": "Im-3", "cell": {"a": 8.195}, "sites": [["Co", "8c", 0.25, 0.25, 0.25], ["As", "24g", 0, 0.1503, 0.3431]]}}, "measured": ["Measured at an unlisted temperature: a = 8.195 Å (Mandel and Donohue, Acta Crystallographica B 27, 2288, 1971; COD 2106188). The relaxed volume is 1.6% smaller. In the measured cell, the relaxed fractional coordinates put every atom within 0.03 Å of its measured place."], "notes_on_the_results": {"notes": ["Relaxed CoAs₃: space group Im-3, 16 atoms in the primitive cell, 16.92 Å³ per atom, 6.96 g/cm³", "Neighbours: Co has 6 As at 2.31 Å [CoAs₆ octahedron, angles 85 to 95°]. As has 2 Co at 2.31 Å and 2 As at 2.48 and 2.59 Å.", "Formation energy: −0.354 eV per atom, from ferromagnetic hcp Co (space group P6_3/mmc) and grey As (space group R-3m).", "Magnetism: no moments. No lower state came from starting with parallel spins.", "Band gap (PBEsol): none, or under 0.05 eV, as the valence and conduction bands touch or nearly do. The density of states at the Fermi level, averaged over about 0.1 eV, is under 0.02 per eV per atom."]}, "run_times": {"this_calculation": ["PBEsol single point, 5 runs (16 atoms): from 6 s (5×5×5 k-mesh, light settings) to 24 s (5×5×5 k-mesh, spin-polarised, light settings) on 4 vCPUs, summing to 64 s.", "PBEsol relaxation (16 atoms, 6×6×6 k-mesh, 4 steps): 13 s on 16 vCPUs (AMD EPYC).", "PBEsol single point with band energies, 2 runs (16 atoms, 6×6×6 k-mesh): 7 s (bands at 2 k-points) and 20 s (bands at 57 k-points) on 4 vCPUs (AMD EPYC).", "PBEsol single point with band energies (16 atoms, 6×6×6 k-mesh, bands at 165 k-points): 19 s on 16 vCPUs (AMD EPYC).", "Together these used 15 vCPU-minutes."]}}